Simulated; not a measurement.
{"formula": "LaCeS2F2", "space_group": "P4mm", "property": "orbital make-up of the electronic states", "method": {"name": "r²SCAN, with Löwdin's projections of the states", "program": "our DFT code", "known_error": "In our tests on 61 crystals, our DFT code and VASP agreed within 0.05 eV on a centre and 1 point on a share nine times in ten, but another choice of orbitals often changes a share by 10 to 60% of itself, and typically moves a centre by 0.1 eV, or by 0.3 for an early metal's d and 0.7 for a metal's p."}, "notes": ["Our DFT code projects the states on free atoms' orbitals, made orthogonal by Löwdin's method, and our own script averages over energy, so counts and shares are approximate.", "A shell's centre is the mean energy of the middle 80% of its filled states, over all its element's atoms, and its marks are the means around their 10% and 90% points. Its count includes its share of the bonds, so a formally empty shell has one too.", "What a shell has below the lowest energy that is counted, as in the 2s bands of N, O and F, is left out, so its count can be short.", "Energies are from the valence-band top, and states are counted down to −12 eV. A shell may have gaps between its marks, so its centre is a mean and needn't be a level. Weight in a distant band can pull a mark far out, and the centre too.", "The shares of the highest filled and the lowest empty state are means over any states that are degenerate with them. Those within 0.3 eV can differ, since a flatter band nearby can outweigh that state.", "The rest of the states lies in shells that aren't named, such as most elements' outer s, or in no orbital, as between the atoms. Most metals' empty p shells aren't projected on, so their neighbours' counts and shares take in part of that weight.", "The d shells of La and Ce are wide enough to take in part of the neighbours' states, so their weight in the filled states can be too high.", "The f shell of La is empty in the free atom, so its count is mixed in from other states, and its weight in the filled states depends much on the projection.", "r²SCAN puts the empty f levels of La too low, so their share of the lowest empty states can be too high.", "These states are calculated without spin–orbit coupling, which would split Ce 4f.", "The remaining notes are on the crystal's structure and ground state.", "r²SCAN leaves the 4f electron of trivalent Ce at the Fermi level, which can make an insulator a metal. A partly filled 4f shell has several states in r²SCAN, and a calculation can end in one that is up to 0.1 eV per atom above the lowest.", "Beside the open 4f shell of trivalent Ce, Eu or Yb, the gap in r²SCAN usually opens at the 4f levels, and was 4 to 8 times too narrow in our tests on five oxides.", "r²SCAN can choose the wrong magnetic order, or give one to a crystal that really has none."], "caution": "The crystal's structure or ground state is in some doubt; see the notes after the results.", "values": {"filled_shells": {"La 5d": {"electrons_per_atom": 1.2, "centre_eV": -4.15, "lower_mark_eV": -7.1, "upper_mark_eV": -2.2}, "La 4f": {"electrons_per_atom": 0.2, "centre_eV": -3.43, "lower_mark_eV": -6.8, "upper_mark_eV": -1.9}, "Ce 5d": {"electrons_per_atom": 1.2, "centre_eV": -4.1, "lower_mark_eV": -7.1, "upper_mark_eV": -2.3}, "Ce 4f": {"electrons_per_atom": 1.2, "centre_eV": -0.36, "lower_mark_eV": -2.9, "upper_mark_eV": -0.1}, "S 3p": {"electrons_per_atom": 4.6, "centre_eV": -2.84, "lower_mark_eV": -3.9, "upper_mark_eV": -1.9}, "F 2p": {"electrons_per_atom": 5.5, "centre_eV": -6.66, "lower_mark_eV": -7.2, "upper_mark_eV": -5.8}}, "shares_within_0.3_eV_of_the_valence_band_top_percent": {"Ce 4f": 98, "S 3p": 1, "Ce 5d": 1}, "shares_within_0.3_eV_of_the_conduction_band_bottom_percent": {"Ce 5d": 37, "La 5d": 32, "Ce 4f": 17, "La 4f": 5, "S 3p": 1, "the rest": 7}, "shares_of_the_highest_filled_state_percent": {"Ce 4f": 97, "S 3p": 3, "F 2p": 1}, "shares_of_the_lowest_empty_state_percent": {"Ce 5d": 43, "La 5d": 36, "Ce 4f": 8, "La 4f": 4, "the rest": 8}, "other_spins_edge_below_the_valence_band_top_eV": 1.46, "other_spins_edge_above_the_conduction_band_bottom_eV": 0.11, "top_and_bottom_have_opposite_spins": false}, "structure": {"cell": {"a": 4.025, "c": 6.966}, "sites": [["La", "1a", 0, 0, 0], ["Ce", "1b", 0.5, 0.5, 0.4602], ["S", "1a", 0, 0, 0.5758], ["S", "1b", 0.5, 0.5, 0.8775], ["F", "2c", 0.5, 0, 0.2296]], "relaxed_in": "r²SCAN", "starting_structure": "a calculated one from the Open Quantum Materials Database"}, "ground_state": {"method": "r²SCAN", "program": "our DFT code", "energy_above_hull_meV_per_atom": 1, "magnetic_order": "ferromagnetic", "kind_of_order_is_decided_in_this_method": false}, "notes_on_the_results": {"notes": ["The remaining notes are on the crystal's structure and ground state.", "The magnetic order is undecided, since the lowest states are too close to rank with confidence.", "The gap depends on the order: in r²SCAN and on the same k-points, another state, with opposed spins and no net moment, has a gap that is 0.05 eV wider."]}, "run_times": {"this_property": ["Our DFT code, r²SCAN single point with density of states (6 atoms, 245 k-points, 1,568-point k-mesh for the density of states, spin-polarised): 22 s on 16 vCPUs (AMD EPYC)."]}}